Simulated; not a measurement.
{"formula": "Cr2SiO4", "space_group": "Fddd", "property": "the elastic constants, and the bulk, shear and Young's moduli", "method": {"name": "small strains, starting from the crystal as relaxed in r²SCAN+U (U = 1 eV on Cr)", "program": "our DFT code", "run_in": "r²SCAN+U", "as_run": ["Our DFT code strained the relaxed crystal, in r²SCAN+U."], "by_quantity": ["bulk modulus: r²SCAN+U, Hill's mean"], "in_general": "The cell is strained slightly along each independent direction, its atoms are relaxed, and the elastic constants are read from the stresses, in the ground state's own method and magnetic order. The moduli are Hill's means for a dense polycrystal at 0 K. They say how a perfect crystal gives at first, and nothing of when it yields or breaks. Our DFT code, VASP or ABINIT gives the forces and stresses, and our own scripts fit the constants to them. Outside our DFT code they also relax the atoms, and they correct VASP's stress for its cutoff."}, "notes": ["Our DFT code strained the relaxed crystal, in r²SCAN+U."], "caution": "Some of these results are doubtful; see the notes after them.", "values": {"bulk_modulus_in_GPa": 117, "shear_modulus_in_GPa": 67, "Young's_modulus_in_GPa": 169}, "structure": {"origin_choice": 2, "cell": {"a": 5.686, "b": 9.687, "c": 11.179}, "sites": [["Cr", "16f", 0.125, 0.4827, 0.125], ["Si", "8a", 0.125, 0.125, 0.125], ["O", "32h", 0.0434, 0.2706, 0.4509]], "relaxed_in": "r²SCAN+U (U = 1 eV on Cr)", "starting_structure": "a measured one from the Crystallography Open Database"}, "notes_on_the_results": {"notes": ["Elastic constants in GPa (atoms relaxed under strains of about 1%, x along a and y in the plane of a and b): C₁₁ = 307, C₁₂ = 56.4, C₁₃ = 142, C₂₂ = 100, C₂₃ = 42.5, C₃₃ = 408, C₄₄ = 34.0, C₅₅ = 95.1, C₆₆ = 60.0.", "A polycrystal, by Hill's mean: bulk modulus 117 GPa, shear modulus 67.2 GPa, Young's modulus 169 GPa, Poisson's ratio 0.26. The crystal is so anisotropic that the mean is only a rough guide, since Reuss's and Voigt's bounds put the bulk modulus between 90.0 and 144 GPa."]}, "run_times": {"this_calculation": ["Our DFT code, r²SCAN+U relaxation in a fixed cell for the elastic constants, 7 runs (14 atoms, 5×5×5 k-mesh, spin-polarised): from 11 s (1 step) to 33 s (5 steps) on 16 vCPUs (AMD EPYC), summing to 3.1 min."]}}